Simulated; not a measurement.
{"formula": "Na2Pd2USe4", "space_group": "C2/m", "property": "plasma frequency and Fermi velocity", "method": {"name": "r²SCAN", "program": "The DFT code and BoltzTraP2 26.3.1", "known_error": "In our tests on 28 metals, its plasma frequencies missed the measured ones by 13% in the median and were mostly too high, most of all in the magnets Fe and FeSn, at 1.7 and 2.6 times the measured."}, "notes": ["BoltzTraP2 interpolated the bands from 6052 irreducible k-points. The sums over the Fermi surface are at 300 K, without spin–orbit coupling, averaged over magnetic domains. The plasma frequency is Drude's, unscreened. All electrons are taken to have one mean free path λ, which isn't calculated. Correlations that make electrons heavier are left out.", "In reality an actinide's 5f bands are much changed by spin–orbit coupling and by correlation, which are left out, so these figures are only a rough guide wherever those bands reach the Fermi level.", "These are the figures of the magnetic order that is given, and can change much with that order.", "The remaining notes are on the crystal's structure and ground state.", "A partly filled 5f shell has several states in r²SCAN, and a calculation can end in one that is up to 0.1 eV per atom above the lowest, with another gap and another ranking of the magnetic orders. In our tests, r²SCAN's volumes for metals with moments on uranium ran from 4% too small to 7% too large.", "DFT can miss strong correlation in the 5f bands of uranium, so the real states at the Fermi level may be quite different.", "r²SCAN can give a metal moments that are too large, or that the real one lacks, and can choose the wrong order."], "caution": "Some of these results are doubtful; see the notes after them.", "values": {"plasma_frequency_eV": 0.9, "rms_fermi_velocity_1e5_m_per_s": 1.73, "resistivity_times_mean_free_path_1e-16_ohm_m2": 117, "lowest_plasma_frequency_eV": 0.36, "highest_plasma_frequency_eV": 1.35, "resistivity_times_mean_free_path_along_best_axis_1e-16_ohm_m2": 57.1, "resistivity_times_mean_free_path_along_worst_axis_1e-16_ohm_m2": 488}, "structure": {"cell": {"a": 14.572, "b": 4.05, "c": 7.446, "beta": 111.99}, "sites": [["Na", "4i", 0.1335, 0, 0.5758], ["Pd", "4i", 0.3079, 0, 0.973], ["U", "2a", 0, 0, 0], ["Se", "4i", 0.2021, 0, 0.2276], ["Se", "4i", 0.4844, 0, 0.2519]], "relaxed_in": "r²SCAN", "starting_structure": "a calculated one from the Alexandria database"}, "ground_state": {"method": "r²SCAN", "program": "dft", "energy_above_hull_meV_per_atom": 76, "magnetic_order": "antiferromagnetic"}, "notes_on_the_results": {"notes": ["The plasma frequency is 1.35 eV along b, 0.68 at 6° from a and 0.36 at 6° from the normal to the ab plane, with a root mean square of 0.90. On their own k-mesh, these sums have 0.23 states per eV and atom at the Fermi level.", "The resistivity times λ is 57.1 × 10⁻¹⁶ Ω m² along b, 166 at 6° from a and 488 at 6° from the normal to the ab plane, with a harmonic mean of 117.", "In this method it has few carriers, whose number rests on a slight overlap of the bands, so these figures are only rough.", "The remaining notes are on the crystal's structure and ground state.", "The ground state's moments on uranium are the spins alone, without the orbital moments that spin–orbit coupling brings. The real moments on uranium, and their order, may be quite different, and in many such metals they vanish."]}, "run_times": {"this_property": ["r²SCAN single point with band energies, 26 runs (18 atoms, 252 k-points, spin-polarised): from 88 s (bands at 435 k-points) to 6.1 min (bands at 466 k-points) on 16 vCPUs, summing to 87 min.", "BoltzTraP2, band interpolation and Boltzmann transport, 4 runs (18 atoms, 14 bands): from 3 s (106 irreducible k-points) to 21 s (2,178 irreducible k-points) on 4 vCPUs (Intel Xeon), summing to 34 s.", "BoltzTraP2, band interpolation and Boltzmann transport (18 atoms, 14 bands, 6,052 irreducible k-points): 81 s on 32 vCPUs (Intel Xeon).", "Together these used 24 vCPU-hours."]}}